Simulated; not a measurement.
{"formula": "SrRuAgP", "space_group": "P4/nmm", "property": "optical response and colour of a metal", "method": {"name": "r²SCAN", "program": "dft", "known_error": "In our tests on 21 metals, its reflectance near 633 nm missed the measured one by 4 percentage points in the median, but by 19 to 28 in copper, TiN and AuAl₂, and in an earlier test by 38 in VN."}, "notes": ["The spectrum is that of independent particles, without local fields or spin–orbit coupling. The free electrons' damping isn't calculated, but taken as 0.1 eV. The transitions between bands are smeared by 0.1 eV, and their lifetimes, which would smooth peaks and dips, are left out.", "A reflectance is a flat surface's at normal incidence, and the colour is that of its mirror reflection in daylight. They and ε are means over polarisations. The film is free-standing and has that mean ε, and the sunlight is AM1.5G. The sphere is far smaller than the wavelength, and a value for a range is a mean over photon energy. The dip is the lowest clear local minimum from 390 to 750 nm, and its place is only rough.", "r²SCAN puts the filled d bands of Ag too high, so any transitions from them begin too low, in a true metal by some tenths of an eV.", "The lowest plasmon is taken as the first energy at which ε₁ rises through zero with an ε₂ under 2, or under 5 if that zero is sharp. The strongest peak of energy loss can lie far higher. Over 8 eV ε₁ often grazes zero, so the plasmon can be many eV wide, and another zero could have counted. Its energy hasn't been tested against measurement."], "values": {"unscreened_plasma_energy_of_free_electrons_eV": 3.77, "least_unscreened_plasma_energy_over_polarisations_eV": 2.34, "polarisation_of_plasmon_and_onset": "across c", "lowest_plasmon_eV": 12.82, "interband_onset_eV": null, "reflectance_percent": {"450 nm": 37, "550 nm": 42, "633 nm": 52, "650 nm": 52}, "permittivity_at_633_nm": {"ε1": -2.8, "ε2": 13}, "dip_in_reflectance": {"wavelength_nm": 390, "reflectance_percent": 33}, "interband_ε2": {"0.5 eV": 27, "0.75 eV": 27, "1 eV": 19, "1.25 eV": 16, "1.5 eV": 12, "2 eV": 12, "3 eV": 7.6, "5 eV": 5.2}, "plasmonic_quality_−ε1/ε2_at_633_nm": 0.21, "colour_CIELAB": {"L*": 72, "a*": 6, "b*": 6, "C*": 9}, "sunlight_absorbed_by_an_opaque_piece_percent": 50, "daylight_through_a_10_nm_film_percent": 41, "width_of_hyperbolic_range_eV": 0.0, "absorption_of_a_small_sphere_in_water_um2_per_um3": {"400 to 700 nm": 23, "700 to 1350 nm": 7.7}, "mean_interband_ε2_from_800_to_2500_nm": 20}, "structure": {"origin_choice": 2, "cell": {"a": 3.999, "c": 10.903}, "sites": [["Sr", "2c", 0.25, 0.25, 0.2499], ["Ru", "2a", 0.75, 0.25, 0], ["Ag", "2b", 0.75, 0.25, 0.5], ["P", "2c", 0.25, 0.25, 0.8923]], "relaxed_in": "r²SCAN", "starting_structure": "a calculated one from the Alexandria database"}, "ground_state": {"method": "r²SCAN", "program": "dft", "energy_above_hull_meV_per_atom": 51, "magnetic_order": "none"}, "notes_on_the_results": {"notes": ["The free electrons' plasma energy is 3.77 eV (4.3 across c and 2.3 along c). The plasmon is given for light polarised across c, where the crystal conducts best. That polarisation's ε₁ first rises through zero at 3.03 eV, but with an ε₂ of 7.3 that is too damped to count as a plasmon. The lowest zero that is sharp, or has little loss, is the plasmon at 12.82 eV.", "Up to 8 eV, the mean ε₂ of the transitions between bands has a local peak of 5.7 at 6.2 eV. For light polarised across c, the ε₂ of the transitions between bands is already over 1 at 0.3 eV, the lowest energy that is looked at, so no onset is given. A clear window, in which it stays under 1 just above the plasmon, is looked for only where the plasmon lies under 5 eV.", "At 633 nm, by axis, ε is −4.9 + 14i across c and 1.4 + 13i along c. Depending on the polarisation, it reflects 56% across c and 44% along c, a contrast of 12 points.", "Between 0.5 and 5 eV, a small sphere of it in water absorbs with its most prominent peak at 4.00 eV, where its cross-section for each volume is 59 μm² per μm³ and ε is −1.1 + 4.9i for the polarisation that absorbs most. The sphere's plasmon needs ε₁ near −3.5 and a small ε₂.", "From 0.57 eV to 3.03 eV, ε₁ is negative for one polarisation and positive for another, and that is the widest of several such stretches. But to count as hyperbolic it has to be larger in size than ε₂ in both, and no such range is 0.05 eV wide. Within that stretch it comes nearest at 0.84 eV, where ε is −21 + 32i across c and 7.3 + 13i along c."]}, "run_times": {"this_property": ["r²SCAN single point with independent-particle optics (8 atoms, 324 k-points, 162-point k-mesh for the optics, 122 bands, k·p interpolation between the k-points): 29 s on 4 vCPUs (AMD EPYC)."]}}